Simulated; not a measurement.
{"material": "amorphous SiO₂/largely crystalline HfO₂ with an oxide layer of 50% Ra and 50% Zr, at 10.9×10¹⁴ cations/cm²", "family": "thinner and thicker dipole layers between amorphous silica and largely crystalline hafnia", "design": {"dopant": "Ra", "codopant": "Zr", "share": 50, "cations": 12}, "added_cations_1e14_per_cm2": {"Ra": 5.44, "Zr": 5.44}, "method": "Learned potentials made this structure. NEP89 quenched the two films, and PET-MAD relaxed them, and then, with every mass set to 25 u, melted the middle of the stack at 5000 K, held it at 3200 K for 4.5 ps, cooled it to 1400 K in 9 ps and then to 100 K, and relaxed it. r²SCAN at 500 eV (PAW, Γ point, dipole correction) then relaxed it for up to 12 steps, towards 0.12 eV/Å. Atoms tagged 0 stayed where the potentials put them, and those tagged 2 moved as one body. The undoped stacks' and crystalline oxides' values were calculated beforehand in the DFT code, with the same PAW files. A threshold shift is the vacuum step of a blank, which is the same stack with a layer of HfO₂, less this stack's. The blank's layer has as many cations as this one. What HSE06 adds to the blank is taken from a blank with eight. No cell was tested for whether bonds still join the silica to the hafnia.", "check_against_measurements": "At this dose the method failed its check. With La, Al and Y, mean shifts from the blank were 0.37 V off, where predicting no shift gives 0.29, though the three came out in the measured order. From the stack with no layer, which wasn't the check's zero, they were 0.20 V off. The measured values were interpolated or scaled from other doses, and the other elements and quantities are unchecked at this one. No measured shift was compared for Ra. No measured shift was compared for Zr.", "limits": "There is no silicon channel, gate metal or fixed charge, and the layer was put at the interface by hand. The potentials have no explicit long-range electrostatics. PET-MAD's energies favour large dipoles more than r²SCAN's do, so it probably exaggerates differences between layers. The slab's free faces can set its gap. The melt's height is fixed by an assumed volume for each oxide, which the added thickness mostly repeats.", "note": "This is one small glass. Its step scatters from glass to glass by 0.6 to 1.2 V, depending on the layer, so only the mean of many is a prediction. A state's shares are as the DFT code divides it among the atoms, and another division would give other shares.", "zero_of_the_shifts": "The blank only adds HfO₂ to HfO₂, which should shift nothing, yet its vacuum step lies 0.41 ± 0.05 V from that of the stack with no layer, for an unknown cause. So the zero of these shifts is unsure by about that much, and those from the blank were mostly more negative than the measured ones.", "threshold_shift_of_all_cells_V": {"mean": -0.946, "standard_error": 0.072, "cells": 127, "mean_from_the_stack_with_no_layer": -0.534}, "r2SCAN": {"vacuum_step_hafnia_less_silica_eV": -1.351, "slab_gap_eV": 3.357, "highest_filled_state_shares": {"O": 0.93, "Si": 0.0, "Hf": 0.02, "Ra": 0.03, "Zr": 0.01}, "lowest_empty_state_shares": {"O": 0.4, "Si": 0.0, "Hf": 0.57, "Ra": 0.03, "Zr": 0.0}, "threshold_shift_V": -0.335, "largest_force_left_eV_per_angstrom": 0.057, "dopants": {"Ra": {"effective_coordination_number": 5.83, "oxygen_bond_angstrom": 2.782, "share_of_its_oxygens_on_Si": 0.13, "share_of_its_oxygens_on_Hf": 0.77}, "Zr": {"effective_coordination_number": 5.12, "oxygen_bond_angstrom": 2.067, "share_of_its_oxygens_on_Si": 0.43, "share_of_its_oxygens_on_Hf": 0.35}}, "Si_O_Si_bridges": 42, "oxygens_on_one_Si": 12, "O_O_bonds": 0}, "structure_from_the_learned_potentials": {"cell_angstrom": [10.5, 10.5, 32.0], "elements": "O O O O O Si O Si O O O O Si O Si O Si O Si O O O O Si O Si Si Si O Si O O O Si O Si Si O Si Si O O Si O O Si O Si O O O O O O O Si Si O O O O Si O O O O O O Si O O Si O Hf O O O O Hf Hf O O Hf O O Hf O O Hf O Hf O O O O O Hf O Hf O O O O O O O Hf O O O Hf Hf Hf O O Hf O Hf Hf O O O Hf Hf Hf O O O O O O Hf Hf Hf O O Hf O O O O O O Hf Ra Zr Zr Ra Ra Zr O O Ra O O Zr Zr O O O O O Ra O O O O O O O Zr Ra O O", "tags": "000101110101011001100000000101101110000000101101110011000101111110111101122221211211221121212222121122221221211221121212221111222112111211111212111111111111111111111111111111", "positions_angstrom": [[1.98, 3.914, 8.236], [7.871, 2.614, 8.353], [5.545, 5.747, 6.858], [5.922, 0.432, 10.602], [4.013, 0.08, 6.277], [2.174, 2.043, 11.682], [3.187, 5.371, 10.19], [8.572, 4.873, 13.981], [9.98, 6.447, 5.476], [6.787, 5.305, 12.309], [4.756, 4.007, 8.625], [3.439, 9.704, 10.538], [0.583, 4.335, 8.965], [7.968, 9.391, 10.119], [2.966, 6.878, 12.883], [0.914, 9.46, 9.215], [7.845, 2.907, 6.738], [0.903, 2.87, 12.286], [2.144, 10.366, 9.801], [8.814, 4.104, 6.217], [8.344, 1.584, 5.903], [6.611, 7.559, 8.535], [1.002, 4.284, 5.822], [5.262, 9.753, 6.894], [1.362, 9.98, 6.701], [8.335, 0.04, 6.425], [10.143, 5.045, 6.316], [6.136, 10.452, 15.822], [5.351, 8.254, 6.27], [5.288, 4.8, 12.602], [7.072, 1.16, 15.26], [2.798, 0.661, 8.529], [9.202, 5.571, 12.615], [7.521, 0.237, 10.95], [3.189, 1.798, 12.914], [9.176, 7.733, 6.114], [5.084, 4.227, 7.056], [10.095, 8.07, 7.411], [2.203, 3.553, 6.648], [0.196, 9.522, 7.766], [6.27, 3.27, 6.488], [4.989, 9.603, 8.48], [4.982, 9.68, 10.087], [9.394, 0.018, 7.68], [8.452, 1.516, 10.573], [3.973, 3.961, 10.039], [2.123, 1.965, 6.342], [1.921, 5.832, 11.056], [7.791, 0.139, 12.541], [5.004, 3.924, 11.278], [6.756, 10.362, 6.765], [8.835, 9.25, 5.496], [1.938, 5.461, 12.743], [2.278, 7.37, 11.447], [10.26, 2.956, 9.138], [2.582, 0.539, 6.93], [6.294, 7.138, 6.987], [5.694, 8.352, 10.743], [7.734, 7.048, 6.306], [2.76, 7.998, 13.965], [8.346, 4.183, 10.449], [8.102, 5.454, 11.396], [8.027, 6.831, 10.59], [9.933, 4.989, 14.962], [1.496, 0.749, 10.984], [10.331, 5.324, 7.918], [2.913, 2.798, 10.436], [0.638, 5.214, 10.338], [8.731, 2.811, 9.672], [4.655, 0.331, 15.198], [3.7, 4.014, 6.239], [7.107, 8.004, 9.989], [4.711, 3.069, 16.466], [1.932, 7.407, 24.997], [5.429, 0.724, 26.524], [0.181, 1.038, 24.698], [5.428, 3.531, 26.462], [3.823, 1.81, 20.248], [8.932, 2.157, 24.992], [5.646, 7.599, 16.754], [5.819, 5.705, 17.836], [1.929, 0.725, 26.519], [3.732, 1.45, 22.102], [10.369, 1.898, 20.731], [5.433, 8.784, 26.47], [5.432, 7.408, 25.001], [5.451, 7.551, 22.933], [2.026, 2.354, 22.788], [3.682, 10.073, 26.096], [1.829, 7.711, 22.82], [0.183, 10.075, 26.094], [1.07, 4.464, 20.972], [3.681, 1.039, 24.704], [8.932, 5.972, 26.522], [5.427, 5.971, 26.524], [7.185, 8.816, 24.519], [3.664, 8.463, 22.395], [0.181, 6.291, 24.702], [10.017, 0.456, 19.403], [2.427, 3.734, 15.079], [1.93, 5.971, 26.517], [3.681, 6.292, 24.702], [1.928, 3.532, 26.457], [7.181, 6.292, 24.709], [5.933, 10.076, 21.952], [3.675, 3.561, 24.507], [0.179, 4.82, 26.086], [8.744, 2.278, 22.924], [0.181, 8.812, 24.516], [7.258, 2.84, 20.924], [0.106, 3.198, 22.15], [3.677, 4.821, 26.088], [5.43, 2.157, 24.995], [1.232, 0.661, 18.34], [4.072, 4.841, 19.722], [7.183, 10.074, 26.1], [5.544, 2.164, 22.82], [1.93, 2.156, 24.988], [7.398, 9.188, 18.717], [1.934, 8.782, 26.465], [8.93, 3.533, 26.46], [0.176, 3.562, 24.503], [7.361, 4.111, 22.394], [2.92, 9.487, 15.307], [10.396, 8.932, 22.436], [4.885, 6.29, 15.518], [7.179, 3.566, 24.509], [7.181, 1.042, 24.71], [8.933, 8.784, 26.474], [7.635, 7.673, 17.438], [8.685, 10.035, 22.46], [7.179, 4.822, 26.093], [7.392, 1.052, 21.87], [5.361, 6.295, 19.727], [0.216, 9.321, 20.542], [8.936, 0.725, 26.521], [7.159, 8.489, 22.306], [9.164, 4.72, 22.112], [6.41, 5.47, 21.281], [7.884, 0.406, 19.964], [7.519, 8.023, 20.416], [3.69, 8.815, 24.514], [9.053, 7.532, 22.778], [8.932, 7.411, 25.002], [6.145, 2.452, 18.677], [5.88, 4.673, 15.912], [9.452, 3.612, 16.759], [9.651, 6.16, 19.933], [3.232, 5.002, 22.14], [0.89, 3.862, 13.99], [3.889, 8.662, 16.722], [9.616, 10.435, 14.916], [9.322, 7.886, 15.562], [10.491, 4.775, 17.884], [10.404, 2.415, 15.219], [3.829, 2.28, 14.797], [8.537, 1.279, 13.979], [6.487, 8.944, 15.374], [9.604, 1.845, 17.707], [3.86, 7.408, 20.758], [4.398, 6.166, 12.741], [8.401, 3.298, 13.668], [3.137, 9.604, 19.067], [2.27, 0.993, 15.602], [1.177, 9.214, 16.178], [2.928, 10.168, 21.858], [5.174, 3.864, 13.935], [6.216, 10.471, 17.472], [5.461, 8.179, 18.768], [7.463, 5.61, 14.843], [0.383, 0.622, 16.393], [2.249, 3.461, 18.545], [9.27, 9.646, 18.002], [7.547, 3.853, 16.925]]}, "structure_after_r2SCAN": {"cell_angstrom": [10.5, 10.5, 32.0], "elements": "O O O O O Si O Si O O O O Si O Si O Si O Si O O O O Si O Si Si Si O Si O O O Si O Si Si O Si Si O O Si O O Si O Si O O O O O O O Si Si O O O O Si O O O O O O Si O O Si O Hf O O O O Hf Hf O O Hf O O Hf O O Hf O Hf O O O O O Hf O Hf O O O O O O O Hf O O O Hf Hf Hf O O Hf O Hf Hf O O O Hf Hf Hf O O O O O O Hf Hf Hf O O Hf O O O O O O Hf Ra Zr Zr Ra Ra Zr O O Ra O O Zr Zr O O O O O Ra O O O O O O O Zr Ra O O", "tags": "000101110101011001100000000101101110000000101101110011000101111110111101122221211211221121212222121122221221211221121212221111222112111211111212111111111111111111111111111111", "positions_angstrom": [[1.98, 3.914, 8.236], [7.871, 2.614, 8.353], [5.545, 5.747, 6.858], [5.961, 0.359, 10.656], [4.013, 0.08, 6.277], [2.126, 2.104, 11.646], [3.227, 5.306, 10.246], [8.881, 4.726, 13.948], [9.98, 6.447, 5.476], [6.851, 5.262, 12.353], [4.756, 4.007, 8.625], [3.457, 9.652, 10.516], [0.583, 4.335, 8.965], [7.991, 9.329, 10.129], [3.051, 6.764, 12.939], [0.914, 9.46, 9.215], [7.845, 2.907, 6.738], [0.808, 2.931, 12.093], [2.168, 10.347, 9.807], [8.814, 4.104, 6.217], [8.344, 1.584, 5.903], [6.611, 7.559, 8.535], [1.002, 4.284, 5.822], [5.262, 9.753, 6.894], [1.362, 9.98, 6.701], [8.335, 0.04, 6.425], [10.143, 5.045, 6.316], [6.428, 10.382, 15.841], [5.351, 8.254, 6.27], [5.383, 4.702, 12.652], [7.358, 1.094, 15.285], [2.798, 0.661, 8.529], [9.304, 5.534, 12.57], [7.577, 0.178, 10.98], [2.95, 2.135, 13.057], [9.176, 7.733, 6.114], [5.084, 4.227, 7.056], [10.095, 8.07, 7.411], [2.203, 3.553, 6.648], [0.196, 9.522, 7.766], [6.27, 3.27, 6.488], [4.989, 9.603, 8.48], [5.01, 9.636, 10.095], [9.394, 0.018, 7.68], [8.475, 1.449, 10.518], [4.038, 3.921, 10.074], [2.123, 1.965, 6.342], [1.958, 5.757, 11.117], [7.935, 0.081, 12.543], [5.08, 3.854, 11.302], [6.756, 10.362, 6.765], [8.835, 9.25, 5.496], [2.029, 5.342, 12.784], [2.324, 7.288, 11.53], [10.26, 2.956, 9.138], [2.582, 0.539, 6.93], [6.294, 7.138, 6.987], [5.7, 8.291, 10.733], [7.734, 7.048, 6.306], [2.913, 7.875, 14.038], [8.342, 4.136, 10.462], [8.145, 5.406, 11.428], [8.027, 6.761, 10.581], [10.291, 4.805, 14.841], [1.572, 0.711, 11.032], [10.331, 5.324, 7.918], [2.999, 2.722, 10.417], [0.68, 5.229, 10.322], [8.737, 2.781, 9.681], [4.926, 0.262, 15.251], [3.7, 4.014, 6.239], [7.124, 7.95, 10.003], [5.003, 2.977, 16.526], [2.513, 7.48, 25.086], [6.01, 0.797, 26.613], [0.762, 1.11, 24.787], [6.009, 3.604, 26.551], [4.338, 1.93, 20.382], [9.513, 2.23, 25.081], [6.035, 7.54, 16.775], [6.29, 5.633, 17.84], [2.51, 0.797, 26.608], [4.28, 1.539, 22.214], [10.874, 1.827, 20.818], [6.014, 8.857, 26.559], [6.014, 7.481, 25.09], [6.054, 7.588, 23.028], [2.557, 2.408, 22.893], [4.263, 10.146, 26.185], [2.428, 7.773, 22.93], [0.764, 10.148, 26.183], [1.549, 4.447, 21.025], [4.262, 1.111, 24.793], [9.513, 6.045, 26.611], [6.008, 6.043, 26.613], [7.766, 8.889, 24.608], [4.281, 8.512, 22.477], [0.762, 6.363, 24.791], [10.537, 0.393, 19.455], [2.591, 3.575, 15.363], [2.511, 6.044, 26.606], [4.262, 6.364, 24.791], [2.509, 3.604, 26.546], [7.762, 6.365, 24.798], [6.55, 10.102, 22.068], [4.256, 3.634, 24.596], [0.76, 4.893, 26.175], [9.284, 2.28, 23.017], [0.762, 8.884, 24.605], [7.798, 2.792, 20.942], [0.611, 3.202, 22.185], [4.258, 4.894, 26.177], [6.011, 2.23, 25.084], [1.681, 0.556, 18.339], [4.415, 4.975, 19.707], [7.764, 10.147, 26.189], [6.111, 2.266, 22.919], [2.511, 2.229, 25.077], [7.865, 9.15, 18.698], [2.516, 8.855, 26.554], [9.511, 3.606, 26.55], [0.757, 3.635, 24.592], [7.82, 4.06, 22.411], [3.203, 9.332, 15.397], [11.008, 8.936, 22.499], [5.255, 6.199, 15.564], [7.76, 3.638, 24.598], [7.762, 1.115, 24.799], [9.514, 8.856, 26.563], [8.066, 7.67, 17.412], [9.304, 10.039, 22.503], [7.76, 4.895, 26.182], [8.017, 1.03, 21.889], [5.817, 6.263, 19.748], [0.761, 9.249, 20.585], [9.517, 0.798, 26.61], [7.762, 8.488, 22.349], [9.619, 4.681, 22.113], [6.807, 5.403, 21.344], [8.395, 0.342, 19.994], [8.04, 8.019, 20.454], [4.271, 8.888, 24.603], [9.643, 7.556, 22.858], [9.514, 7.483, 25.091], [6.564, 2.385, 18.728], [6.235, 4.574, 15.955], [9.814, 3.536, 16.747], [10.172, 6.209, 19.984], [3.747, 5.062, 22.2], [1.223, 3.542, 13.99], [4.243, 8.549, 16.794], [9.885, 10.286, 14.911], [9.69, 7.721, 15.441], [10.74, 4.772, 17.876], [10.61, 2.214, 15.152], [4.031, 2.226, 14.948], [8.809, 1.16, 13.998], [6.777, 8.883, 15.363], [10.099, 1.839, 17.768], [4.434, 7.482, 20.848], [4.476, 6.049, 12.794], [8.606, 3.178, 13.616], [3.742, 9.692, 19.15], [2.515, 0.816, 15.556], [1.48, 9.052, 16.252], [3.58, 10.231, 21.946], [5.33, 3.759, 13.978], [6.578, 10.388, 17.494], [5.94, 8.122, 18.793], [7.81, 5.476, 14.861], [0.646, 0.442, 16.434], [2.564, 3.422, 18.617], [9.722, 9.699, 17.967], [7.897, 3.677, 16.89]]}, "run_times": ["melt and quench of 2 cells with the learned potential PET-MAD, 64 runs (174 atoms): 2,303 to 6,166 s each on 4 vCPUs (AMD EPYC, Intel Xeon).", "r²SCAN relaxation, 127 runs (174 atoms): 258 to 2,136 s each on 16 vCPUs (AMD EPYC, Intel Xeon).", "HSE06 single point, 4 runs (174 atoms): 678 to 1,135 s each on 16 vCPUs (AMD EPYC)."]}